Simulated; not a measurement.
{"formula": "TiRhIr2", "space_group": "P4/mmm", "property": "Bader charges", "method": {"name": "r²SCAN, with Bader's analysis of the density", "program": "our DFT code", "known_error": "In our tests on over 100 crystals, our DFT code's and VASP's mean charges of an element differed by 0.01 e in the median, and by about 0.3 e at most, in perchlorates, where our DFT code's match a calculation with all the electrons."}, "notes": ["A Bader charge is not an oxidation state: in a salt it's usually smaller, and in an alloy it also counts how the atoms share the space.", "Our own script averages the atoms' charges, and gives any maximum of the density on a bond between two like atoms of a non-metal or metalloid to those atoms.", "Electrons between the atoms, as in an electride, count as an atom's unless the density has a maximum there.", "The values leave out spin–orbit coupling."], "values": {"mean_charges_e": {"Ti": 1.62, "Rh": -0.32, "Ir": -0.65}, "mean_basin_volumes_Å3": {"Ti": 8.4, "Rh": 14.6, "Ir": 16.8}}, "structure": {"cell": {"a": 3.84, "c": 3.842}, "sites": [["Ti", "1a", 0, 0, 0], ["Rh", "1c", 0.5, 0.5, 0], ["Ir", "2e", 0, 0.5, 0.5]], "relaxed_in": "r²SCAN", "starting_structure": "a calculated one from the Open Quantum Materials Database"}, "ground_state": {"method": "r²SCAN", "program": "our DFT code", "energy_above_hull_meV_per_atom": 0, "magnetic_order": "none"}, "run_times": {"this_property": ["Our DFT code, r²SCAN single point with Bader charges (4 atoms, 3,456 k-points): 22 s on 4 vCPUs (AMD EPYC)."]}}